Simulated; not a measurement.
{"formula": "LaAuOS", "space_group": "Cmme", "property": "phonon spectrum", "method": {"name": "harmonic phonons by finite displacements in r²SCAN", "program": "The DFT code for the forces and phonopy 4.13 for the interpolation, with our own scripts for the force constants and sums", "known_error": "In our tests of r²SCAN on insulators without moments, the highest optical frequency at Γ, without any longitudinal shift, was typically 1.3% from the measured one (91 crystals) and the entropy at 298 K 1.2% (62), with nine in ten within about 6 and 4%, but one soft polar mode was 30% too low."}, "notes": ["The force constants are from frozen waves at 8 distinct wavevectors, on a superlattice that is at least 11 Å across.", "The LO–TO splitting is from Born charges and ε∞ found by perturbation theory with r²SCAN.", "The optical frequencies at Γ are without the shift of the longitudinal modes.", "The sums over the modes are given whether or not the crystal survives to each temperature, and leave out anharmonicity and thermal expansion.", "An instability between the calculated wavevectors could be missed, as could a weak one to a uniform strain.", "The Debye temperature is that of a Debye spectrum with the same mean frequency, and can lie far from the usual one, which rests on the sound waves.", "The dispersion's lines are in the reciprocal axes of the conventional cell, and run from Γ up to the wave that doubles the primitive cell. A point with * is interpolated, which is least sure for the lowest branches, and can make a real mode imaginary. At ζ = 0 the longitudinal modes have their shift for that direction.", "Wavevectors q are in the reciprocal axes of the conventional cell.", "The values leave out spin–orbit coupling.", "The remaining notes are on the crystal's structure and ground state.", "In our tests on compounds of Rh, Ir, Pd, Pt or Au with oxygen or a halogen, the gap in r²SCAN was typically 30 to 50% narrower than HSE06's, which may itself be too wide.", "With spin–orbit coupling a gap in r²SCAN is usually too narrow, so it needn't be nearer the real one than the gap without."], "values": {"has_imaginary_modes": false, "highest_frequency_cm-1": 522, "optical_frequencies_at_gamma_cm-1": [41, 53, 70, 75, 97, 100, 105, 117, 134, 149, 184, 247, 258, 279, 295, 300, 304, 332, 408, 411, 448], "highest_longitudinal_frequency_at_gamma_cm-1": 522, "frequencies_at_zone_boundary_cm-1": {"q = (0, 0, 1/2)": [26, 27, 35, 42, 50, 72, 74, 97, 100, 110, 117, 129, 151, 184, 243, 264, 279, 293, 304, 331, 338, 408, 411, 522], "q = (1, 0, 1/2)": [41, 48, 54, 69, 92, 105, 109, 110, 122, 125, 149, 179, 196, 204, 251, 260, 269, 286, 288, 302, 310, 317, 509, 510], "q = (1, 0, 0)": [42, 47, 56, 65, 92, 106, 109, 110, 121, 124, 154, 171, 197, 208, 260, 260, 269, 269, 285, 309, 310, 318, 510, 512], "q = (1/2, 1/2, 1/2)": [54, 54, 66, 66, 75, 75, 88, 88, 100, 100, 151, 151, 181, 181, 261, 261, 300, 300, 341, 341, 352, 352, 450, 450], "q = (1/2, 1/2, 0)": [55, 55, 68, 68, 74, 74, 92, 92, 100, 100, 151, 151, 178, 178, 262, 262, 303, 303, 339, 339, 352, 352, 451, 451]}, "dispersion_cm-1": {"(ζ, 0, 0)": {"ζ = 0": [0, 0, 0, 41, 58, 70, 79, 97, 100, 105, 117, 134, 149, 184, 247, 278, 279, 300, 304, 332, 381, 408, 411, 448], "ζ = 1/4*": [25, 34, 44, 50, 65, 69, 84, 91, 98, 119, 125, 144, 151, 178, 249, 274, 280, 301, 304, 322, 396, 396, 417, 454], "ζ = 1/2*": [34, 53, 59, 70, 71, 74, 76, 102, 108, 129, 146, 154, 168, 179, 259, 266, 278, 299, 301, 317, 353, 363, 468, 479], "ζ = 3/4*": [39, 53, 56, 60, 86, 95, 100, 105, 118, 127, 154, 164, 191, 195, 261, 265, 272, 291, 299, 303, 318, 328, 500, 502], "ζ = 1": [42, 47, 56, 65, 92, 106, 109, 110, 121, 124, 154, 171, 197, 208, 260, 260, 269, 269, 285, 309, 310, 318, 510, 512]}, "(0, ζ, 0)": {"ζ = 0": [0, 0, 0, 42, 53, 70, 75, 97, 100, 105, 117, 134, 171, 184, 247, 258, 295, 300, 304, 332, 386, 408, 411, 448], "ζ = 1/4*": [24, 28, 46, 59, 65, 74, 76, 90, 97, 116, 131, 137, 174, 179, 249, 260, 286, 300, 310, 322, 393, 399, 418, 453], "ζ = 1/2*": [40, 45, 70, 71, 71, 75, 80, 95, 112, 128, 140, 160, 175, 182, 256, 262, 275, 298, 313, 313, 349, 366, 467, 477], "ζ = 3/4*": [45, 51, 53, 67, 92, 97, 98, 101, 120, 122, 149, 174, 186, 199, 262, 265, 270, 291, 292, 310, 312, 332, 501, 501], "ζ = 1": [42, 47, 56, 65, 92, 106, 109, 110, 121, 124, 154, 171, 197, 208, 260, 260, 269, 269, 285, 309, 310, 318, 510, 512]}, "(0, 0, ζ)": {"ζ = 0": [0, 0, 0, 41, 53, 75, 75, 97, 105, 110, 117, 134, 149, 184, 247, 258, 279, 295, 304, 332, 338, 408, 411, 522], "ζ = 1/8*": [7, 11, 17, 40, 52, 75, 75, 97, 105, 109, 117, 133, 149, 184, 246, 259, 279, 295, 304, 332, 338, 408, 411, 522], "ζ = 1/4*": [14, 21, 32, 37, 50, 74, 74, 97, 105, 107, 117, 132, 150, 184, 245, 261, 279, 294, 304, 331, 338, 408, 411, 522], "ζ = 3/8*": [20, 30, 32, 45, 46, 73, 74, 97, 102, 109, 117, 130, 150, 184, 244, 263, 279, 293, 304, 331, 338, 408, 411, 522], "ζ = 1/2": [26, 27, 35, 42, 50, 72, 74, 97, 100, 110, 117, 129, 151, 184, 243, 264, 279, 293, 304, 331, 338, 408, 411, 522]}}, "density_of_states": {"bin_width_cm-1": 40, "percent_of_modes": [2, 20, 17, 9, 9, 0, 10, 14, 6, 3, 2, 4, 3]}, "mean_frequency_cm-1": 200, "mean_frequency_by_element_cm-1": {"La": 129, "Au": 81, "O": 359, "S": 232}, "debye_temperature_of_the_mean_frequency_K": 384, "widest_gap_cm-1": 35, "branch_groups": [{"branches": 14, "range_cm-1": [0, 208], "kinetic_energy_percent": {"La": 42, "Au": 40, "S": 17}}, {"branches": 10, "range_cm-1": [243, 522], "kinetic_energy_percent": {"O": 58, "S": 36}}], "zero_point_energy_meV_per_atom": 37.3, "vibrational_free_energy_meV_per_atom": {"50 K": 36, "100 K": 32, "200 K": 12, "298 K": -18, "600 K": -150, "1000 K": -385}, "vibrational_entropy_J_per_K_mol_atoms": {"50 K": 5.0, "100 K": 12.6, "200 K": 24.7, "298 K": 33.3, "600 K": 49.8, "1000 K": 62.3}, "isochoric_heat_capacity_J_per_K_mol_atoms": {"50 K": 8.0, "100 K": 14.2, "200 K": 20.3, "298 K": 22.5, "600 K": 24.3, "1000 K": 24.7}, "isochoric_specific_heat_at_298_K_J_per_g_K": 0.235, "mean_on_site_force_constant_N_per_m": {"La": 166, "Au": 118, "O": 129, "S": 116}, "rms_displacement_along_one_axis_at_298_K_Å": {"La": 0.079, "Au": 0.106, "O": 0.087, "S": 0.104}, "rms_displacement_along_one_axis_at_0_K_Å": {"La": 0.034, "Au": 0.037, "O": 0.058, "S": 0.054}, "rms_displacement_by_axis_at_298_K_Å": {"La": {"a": 0.076, "b": 0.076, "c": 0.083}, "Au": {"a": 0.103, "b": 0.108, "c": 0.108}, "O": {"a": 0.081, "b": 0.083, "c": 0.096}, "S": {"a": 0.104, "b": 0.113, "c": 0.093}}}, "structure": {"cell": {"a": 5.86, "b": 5.868, "c": 9.093}, "sites": [["La", "4g", 0, 0.25, 0.3678], ["Au", "4e", 0.25, 0.25, 0], ["O", "4b", 0.25, 0, 0.5], ["S", "4g", 0, 0.25, 0.7951]], "relaxed_in": "r²SCAN", "starting_structure": "a calculated one from the Open Quantum Materials Database"}, "ground_state": {"method": "r²SCAN", "program": "dft", "energy_above_hull_meV_per_atom": 0, "magnetic_order": "none"}, "notes_on_the_results": {"notes": ["The zone's boundary is listed only where a wave doubles the cell. The softest mode there has 84% of its kinetic energy on La, and moves the atoms mostly along b."]}, "run_times": {"this_property": ["r²SCAN single point, 11 runs (8 atoms, 144 k-points): 14 to 30 s each on 4 vCPUs (AMD EPYC), summing to 4.1 min.", "r²SCAN single point, 43 runs: from 9 s (16 atoms, 72 k-points) to 39 s (32 atoms, 36 k-points) on 16 vCPUs (AMD EPYC), summing to 14 min.", "r²SCAN DFPT permittivity and Born charges with their ground state (8 atoms, 144 k-points, 486-point k-mesh for the density and further k-points of its own for the field's response): 46 s on 16 vCPUs (AMD EPYC).", "phonopy, phonon spectrum and thermal properties from given force constants (8 atoms): 1 s on 4 vCPUs (AMD EPYC).", "phonopy, phonon density of states from given force constants (8 atoms): 1 s on 4 vCPUs (AMD EPYC).", "phonopy, phonon dispersion from given force constants (8 atoms): 1 s on 4 vCPUs (AMD EPYC).", "Together these used 4.3 vCPU-hours."]}}